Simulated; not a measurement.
{"series": "Gases splitting across C–C in hydrogenated amorphous carbon (a-C:H) with 36% H", "what_changes": "the gas", "about": "These values are gathered from the members' own records, and the series may have further members that aren't given here. A pair of members is compared in the methods that have both. The methods disagree on it if two put it in opposite orders, each by more than any stated margin, and it's otherwise too close to tell if one is within that margin. Signs are counted likewise. A percentage is null where the mean size is within the margin. Agreement between methods doesn't show that they're right.", "quantities": [{"quantity": "the lowest top over the free gas, in eV"}, {"quantity": "the barrier at the bond with the lowest top, in eV"}, {"quantity": "the lowest energy of reaction, in eV", "methods_and_checks": ["Plane-wave PAW DFT in VASP 6.6.1, at Γ, in periodic amorphous cells with no surface, which a learned potential quenched or annealed and DFT relaxed. The learned potential PET-MAD searched the bonds, and r²SCAN+rVV10 repeated a few. The other methods are single points at its structures. A molecule H–Y splits across a bond M–X, to give M–Y and X–H. It reacts, with no second one to help it, and energies have no zero-point term. A top is a path's highest saddle, and its barrier counts from the lowest minimum found before it, inside the film. A lowest value is among the few bonds that DFT repeated, and a typical one is a mean over about three near the potential's median. Energies over the free gas include the strain of making room in a cell of fixed volume, which a surface would spare, and which can outweigh the bonds' own energies in a dense film or for a large molecule. At a metal, Y usually ends among several cations, of which M is only one and needn't be the nearest, so a film's different bonds can give much the same products. In a silicate X may have no second Si, so that the reaction there cuts no bridge between two Si. These reactions missed our thin check against measurements: the lowest energies of reaction were about 1.1 eV (530%) too low, the measured ones lay between our lowest and typical ones, and one of three orders was wrong. In small molecules all four functionals put such tops about 0.2 eV (15%) under CCSD(T)'s, so their agreement doesn't bound the error. A typical value is also unsure by about 0.2 eV (11 to 27%), from the choice of bonds. In films with a metal, a harder search moved values by up to 0.4 eV (about half their size), and a large molecule's typical ones by far more."], "agreement": {"margin": 0.1, "all methods": {"on_each_pair's_order": {"agree": 13, "disagree": 0, "too_close_to_tell": 15}}, "r²SCAN against r²SCAN+rVV10": {"on_each_pair's_order": {"agree": 13, "disagree": 0, "too_close_to_tell": 15}, "mean_difference": 0.281, "mean_absolute_difference_as_percent_of_the_mean_size": 29.6}, "rev-vdW-DF2 against r²SCAN+rVV10": {"on_each_pair's_order": {"agree": 22, "disagree": 0, "too_close_to_tell": 6}, "mean_difference": 0.135, "mean_absolute_difference_as_percent_of_the_mean_size": 14.2}, "PBE0-D3(BJ) against r²SCAN+rVV10": {"on_each_pair's_order": {"agree": 21, "disagree": 0, "too_close_to_tell": 7}, "mean_difference": 0.0363, "mean_absolute_difference_as_percent_of_the_mean_size": 6.7}}}, {"quantity": "a typical top over the free gas, in eV", "methods_and_checks": ["Plane-wave PAW DFT in VASP 6.6.1, at Γ, in periodic amorphous cells with no surface, which a learned potential quenched or annealed and DFT relaxed. The learned potential PET-MAD searched the bonds, and r²SCAN+rVV10 repeated a few. The other methods are single points at its structures. A molecule H–Y splits across a bond M–X, to give M–Y and X–H. It reacts, with no second one to help it, and energies have no zero-point term. A top is a path's highest saddle, and its barrier counts from the lowest minimum found before it, inside the film. A lowest value is among the few bonds that DFT repeated, and a typical one is a mean over about three near the potential's median. Energies over the free gas include the strain of making room in a cell of fixed volume, which a surface would spare, and which can outweigh the bonds' own energies in a dense film or for a large molecule. At a metal, Y usually ends among several cations, of which M is only one and needn't be the nearest, so a film's different bonds can give much the same products. In a silicate X may have no second Si, so that the reaction there cuts no bridge between two Si. These reactions missed our thin check against measurements: the lowest energies of reaction were about 1.1 eV (530%) too low, the measured ones lay between our lowest and typical ones, and one of three orders was wrong. In small molecules all four functionals put such tops about 0.2 eV (15%) under CCSD(T)'s, so their agreement doesn't bound the error. A typical value is also unsure by about 0.2 eV (11 to 27%), from the choice of bonds. In films with a metal, a harder search moved values by up to 0.4 eV (about half their size), and a large molecule's typical ones by far more."]}, {"quantity": "a typical barrier, in eV", "methods_and_checks": ["Plane-wave PAW DFT in VASP 6.6.1, at Γ, in periodic amorphous cells with no surface, which a learned potential quenched or annealed and DFT relaxed. The learned potential PET-MAD searched the bonds, and r²SCAN+rVV10 repeated a few. The other methods are single points at its structures. A molecule H–Y splits across a bond M–X, to give M–Y and X–H. It reacts, with no second one to help it, and energies have no zero-point term. A top is a path's highest saddle, and its barrier counts from the lowest minimum found before it, inside the film. A lowest value is among the few bonds that DFT repeated, and a typical one is a mean over about three near the potential's median. Energies over the free gas include the strain of making room in a cell of fixed volume, which a surface would spare, and which can outweigh the bonds' own energies in a dense film or for a large molecule. At a metal, Y usually ends among several cations, of which M is only one and needn't be the nearest, so a film's different bonds can give much the same products. In a silicate X may have no second Si, so that the reaction there cuts no bridge between two Si. These reactions missed our thin check against measurements: the lowest energies of reaction were about 1.1 eV (530%) too low, the measured ones lay between our lowest and typical ones, and one of three orders was wrong. In small molecules all four functionals put such tops about 0.2 eV (15%) under CCSD(T)'s, so their agreement doesn't bound the error. A typical value is also unsure by about 0.2 eV (11 to 27%), from the choice of bonds. In films with a metal, a harder search moved values by up to 0.4 eV (about half their size), and a large molecule's typical ones by far more."]}, {"quantity": "a typical energy of reaction, in eV"}]}